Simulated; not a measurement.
{"material": "amorphous SiO₂/largely crystalline HfO₂ with an oxide layer of 50% Sn and 50% Sr", "family": "dipole layers between amorphous silica and largely crystalline hafnia", "design": {"dopant": "Sr", "codopant": "Sn", "share": 50}, "added_cations_1e14_per_cm2": {"Sn": 3.63, "Sr": 3.63}, "method": "Learned potentials made this structure. NEP89 quenched the two films, and PET-MAD relaxed them, and then, with every mass set to 25 u, melted the middle of the stack at 5000 K, held it at 3200 K for 4.5 ps, cooled it to 1400 K in 9 ps and then to 100 K, and relaxed it. r²SCAN at 500 eV (PAW, Γ point, dipole correction) then relaxed it for up to 12 steps, towards 0.12 eV/Å. Atoms tagged 0 stayed where the potentials put them, and those tagged 2 moved as one body. The undoped stacks' and crystalline oxides' values were calculated beforehand in the DFT code, with the same PAW files. A threshold shift is the vacuum step of a blank, which is the same stack with a layer of HfO₂, less this stack's.", "check_against_measurements": "This method missed its check: for six elements, differences between mean shifts were 0.32 V off, where 0.25 was allowed and predicting no change gives 0.44. That supports a large change's direction, and not its size. The other quantities are unchecked. No measured shift was compared for Sn. Measured with Sr alone, in other stacks: the most negative of five caps of unknown dose (Kirsch et al., Applied Physics Letters, 2008), whose shifts were 0.25 to 0.6 V in size (Sivasubramani et al., VLSI Symposium 2007).", "limits": "There is no silicon channel, gate metal or fixed charge, and the layer was put at the interface by hand. The potentials have no explicit long-range electrostatics. PET-MAD's energies favour large dipoles more than r²SCAN's do, so it probably exaggerates differences between layers. The slab's free faces can set its gap. The melt's height is fixed by an assumed volume for each oxide, which the added thickness mostly repeats.", "note": "This is one small glass. Its step scatters from glass to glass by 0.6 to 1.2 V, depending on the layer, so only the mean of many is a prediction. A state's shares are as the DFT code divides it among the atoms, and another division would give other shares.", "zero_of_the_shifts": "The blank only adds HfO₂ to HfO₂, which should shift nothing, yet its vacuum step lies 0.26 ± 0.05 V from that of the stack with no layer, for an unknown cause. So the zero of these shifts is unsure by about that much, and those from the blank were mostly more negative than the measured ones.", "threshold_shift_of_all_cells_V": {"mean": -0.624, "standard_error": 0.077, "cells": 123, "mean_from_the_stack_with_no_layer": -0.378}, "r2SCAN": {"vacuum_step_hafnia_less_silica_eV": -2.477, "slab_gap_eV": 2.738, "highest_filled_state_shares": {"Si": 0.05, "O": 0.94, "Hf": 0.0, "Sn": 0.0, "Sr": 0.01}, "lowest_empty_state_shares": {"Si": 0.02, "O": 0.59, "Hf": 0.06, "Sn": 0.3, "Sr": 0.02}, "threshold_shift_V": 0.783, "largest_force_left_eV_per_angstrom": 0.115, "dopants": {"Sn": {"effective_coordination_number": 4.9, "oxygen_bond_angstrom": 2.042, "share_of_its_oxygens_on_Si": 0.53, "share_of_its_oxygens_on_Hf": 0.35}, "Sr": {"effective_coordination_number": 4.62, "oxygen_bond_angstrom": 2.493, "share_of_its_oxygens_on_Si": 0.5, "share_of_its_oxygens_on_Hf": 0.39}}, "Si_O_Si_bridges": 41, "oxygens_on_one_Si": 14, "O_O_bonds": 0}, "structure_from_the_learned_potentials": {"cell_angstrom": [10.5, 10.5, 29.0], "elements": "Si O O O O O Si O O O O O Si Si O Si O O O Si O O O Si O Si Si Si O O Si Si O Si Si Si O O O Si Si O Si O O Si O O O O O Si O Si O O O O Si O Si O Si O O O O O O O O O O O O O O O Hf Hf O O O O O Hf Hf Hf Hf O O O O O O O Hf O Hf Hf O Hf O Hf Hf O O O O O Hf O O O O O O Hf O O O Hf O O Hf Hf O Hf O O Hf O Hf Hf O Hf O O O O O O Hf Hf O Sn O Sr O O O O Sn O Sn O O Sr O O Sn Sr O Sr", "tags": "11011111001111111000010010000111011000100000100000101010101000101110011111122212122121211121221121222221222111211212211212111112221221221112221111111111111111111111", "positions_angstrom": [[10.298, 1.476, 11.778], [1.235, 5.968, 12.691], [5.498, 1.942, 7.654], [5.24, 8.301, 15.5], [1.296, 1.395, 12.503], [4.719, 5.016, 12.52], [2.478, 6.835, 9.257], [1.6, 3.621, 11.476], [8.62, 5.064, 6.554], [3.021, 6.167, 7.86], [3.772, 2.08, 12.228], [7.226, 4.744, 11.322], [5.132, 7.626, 10.284], [9.146, 2.943, 14.211], [2.8, 8.405, 16.291], [7.024, 7.581, 12.516], [5.349, 6.031, 10.12], [2.45, 4.68, 5.651], [6.457, 4.384, 7.883], [3.416, 8.642, 6.115], [3.221, 0.674, 7.294], [8.268, 5.868, 9.092], [1.993, 8.897, 6.911], [6.089, 3.212, 6.832], [7.597, 3.214, 14.219], [8.752, 9.887, 7.176], [2.376, 6.126, 6.345], [6.188, 8.374, 7.666], [5.011, 3.895, 5.828], [3.866, 1.376, 9.716], [5.582, 4.786, 11.153], [4.797, 1.909, 10.972], [9.232, 0.253, 5.877], [8.404, 5.664, 10.684], [0.994, 5.095, 11.335], [0.744, 7.982, 7.438], [3.233, 3.182, 7.647], [9.786, 8.64, 7.349], [1.098, 7.668, 8.984], [7.53, 5.58, 7.67], [8.826, 3.444, 6.455], [0.48, 1.343, 7.494], [0.002, 1.269, 5.934], [3.533, 9.895, 5.085], [2.017, 5.668, 10.225], [3.462, 3.5, 6.047], [7.404, 2.807, 5.984], [4.726, 8.61, 7.048], [8.807, 0.345, 8.495], [3.287, 2.171, 5.14], [9.376, 6.622, 18.07], [3.953, 1.818, 8.196], [3.555, 7.833, 9.956], [2.821, 0.724, 5.688], [5.129, 3.432, 10.448], [9.991, 2.781, 5.528], [6.038, 1.058, 11.365], [9.069, 2.975, 7.997], [3.76, 7.57, 15.292], [6.768, 6.92, 7.248], [9.789, 1.638, 8.554], [0.836, 6.633, 6.507], [2.324, 2.663, 12.582], [7.237, 9.408, 7.002], [3.972, 5.902, 15.394], [10.251, 1.811, 10.132], [9.927, 5.19, 10.957], [3.229, 7.18, 5.434], [1.272, 0.677, 5.174], [8.236, 7.112, 11.478], [9.506, 1.56, 15.049], [6.05, 8.475, 9.262], [1.094, 1.962, 20.078], [3.755, 5.296, 20.244], [1.695, 1.411, 16.692], [10.143, 5.331, 23.866], [2.086, 5.337, 23.905], [7.654, 3.589, 22.097], [2.462, 1.882, 18.498], [0.938, 0.081, 23.486], [9.616, 8.871, 20.125], [10.18, 3.581, 21.909], [2.087, 8.83, 23.905], [3.887, 6.925, 18.255], [4.888, 5.343, 23.847], [10.464, 0.279, 19.817], [3.518, 8.836, 22.371], [10.368, 3.606, 19.768], [7.638, 5.348, 18.421], [6.604, 7.015, 18.219], [4.889, 1.842, 23.849], [9.506, 7.331, 14.988], [10.18, 7.083, 21.909], [4.929, 7.088, 21.889], [4.239, 10.354, 17.913], [9.002, 1.881, 20.268], [8.771, 5.339, 22.393], [1.452, 7.474, 18.878], [8.771, 1.839, 22.393], [0.938, 7.084, 23.488], [7.656, 7.091, 22.098], [6.179, 0.091, 23.481], [4.888, 8.84, 23.845], [10.457, 2.221, 16.671], [0.94, 3.582, 23.488], [2.4, 0.083, 22.087], [4.928, 3.586, 21.892], [7.805, 5.678, 16.268], [6.721, 6.465, 13.675], [6.284, 5.276, 19.992], [6.181, 3.59, 23.48], [6.482, 3.583, 18.073], [5.655, 1.24, 15.241], [7.328, 5.34, 23.91], [1.311, 5.709, 16.762], [2.403, 3.586, 22.09], [10.143, 8.839, 23.865], [7.694, 2.008, 18.651], [3.809, 1.744, 20.121], [2.09, 1.832, 23.905], [1.629, 10.316, 18.86], [6.181, 7.09, 23.478], [3.657, 3.627, 18.22], [6.682, 0.379, 18.091], [2.828, 8.764, 18.247], [5.252, 7.101, 19.761], [1.067, 5.226, 19.912], [3.52, 1.835, 22.373], [7.331, 1.842, 23.915], [7.652, 0.092, 22.099], [2.448, 5.408, 18.382], [7.328, 8.842, 23.911], [3.519, 5.338, 22.373], [5.28, 0.056, 19.788], [2.4, 7.086, 22.086], [8.77, 8.841, 22.392], [8.975, 5.27, 20.205], [9.078, 3.541, 18.081], [10.056, 3.937, 15.261], [4.927, 0.089, 21.892], [10.148, 1.832, 23.862], [10.179, 0.079, 21.906], [10.364, 6.912, 19.827], [5.055, 3.636, 19.754], [7.694, 8.759, 13.396], [3.063, 5.575, 13.54], [3.124, 7.593, 13.783], [10.248, 8.448, 12.88], [9.602, 2.726, 12.649], [2.569, 3.631, 13.895], [9.534, 0.871, 18.021], [9.568, 0.101, 12.112], [9.95, 5.806, 16.16], [7.484, 9.286, 16.086], [7.434, 7.505, 15.216], [5.666, 8.036, 11.754], [3.8, 8.876, 20.153], [8.081, 8.873, 18.287], [6.315, 1.91, 20.094], [1.112, 3.425, 18.101], [5.66, 10.197, 16.35], [7.297, 0.716, 13.236], [6.34, 8.892, 20.013], [5.624, 3.786, 15.235]]}, "structure_after_r2SCAN": {"cell_angstrom": [10.5, 10.5, 29.0], "elements": "Si O O O O O Si O O O O O Si Si O Si O O O Si O O O Si O Si Si Si O O Si Si O Si Si Si O O O Si Si O Si O O Si O O O O O Si O Si O O O O Si O Si O Si O O O O O O O O O O O O O O O Hf Hf O O O O O Hf Hf Hf Hf O O O O O O O Hf O Hf Hf O Hf O Hf Hf O O O O O Hf O O O O O O Hf O O O Hf O O Hf Hf O Hf O O Hf O Hf Hf O Hf O O O O O O Hf Hf O Sn O Sr O O O O Sn O Sn O O Sr O O Sn Sr O Sr", "tags": "11011111001111111000010010000111011000100000100000101010101000101110011111122212122121211121221121222221222111211212211212111112221221221112221111111111111111111111", "positions_angstrom": [[10.358, 1.386, 11.719], [1.226, 5.786, 12.69], [5.498, 1.942, 7.654], [5.303, 8.144, 15.375], [1.362, 1.296, 12.428], [4.76, 4.87, 12.47], [2.474, 6.81, 9.256], [1.739, 3.528, 11.412], [8.62, 5.064, 6.554], [3.021, 6.167, 7.86], [3.876, 1.964, 12.23], [7.265, 4.655, 11.256], [5.148, 7.533, 10.263], [9.163, 2.813, 14.126], [2.848, 8.262, 16.136], [7.099, 7.451, 12.442], [5.352, 5.934, 10.08], [2.45, 4.68, 5.651], [6.457, 4.384, 7.883], [3.416, 8.642, 6.115], [3.221, 0.674, 7.294], [8.313, 5.839, 9.066], [1.993, 8.897, 6.911], [6.089, 3.212, 6.832], [7.613, 3.061, 14.117], [8.752, 9.887, 7.176], [2.376, 6.126, 6.345], [6.188, 8.374, 7.666], [5.011, 3.895, 5.828], [3.834, 1.342, 9.705], [5.623, 4.681, 11.09], [4.845, 1.786, 10.922], [9.232, 0.253, 5.877], [8.464, 5.551, 10.634], [1.028, 4.962, 11.293], [0.744, 7.982, 7.438], [3.233, 3.182, 7.647], [9.786, 8.64, 7.349], [1.106, 7.66, 8.987], [7.53, 5.58, 7.67], [8.826, 3.444, 6.455], [0.48, 1.343, 7.494], [0.002, 1.269, 5.934], [3.533, 9.895, 5.085], [2.016, 5.637, 10.22], [3.462, 3.5, 6.047], [7.404, 2.807, 5.984], [4.726, 8.61, 7.048], [8.807, 0.345, 8.495], [3.287, 2.171, 5.14], [9.512, 6.457, 17.918], [3.953, 1.818, 8.196], [3.565, 7.768, 9.992], [2.821, 0.724, 5.688], [5.212, 3.305, 10.412], [9.991, 2.781, 5.528], [6.063, 0.871, 11.238], [9.069, 2.975, 7.997], [3.827, 7.426, 15.155], [6.768, 6.92, 7.248], [9.789, 1.638, 8.554], [0.836, 6.633, 6.507], [2.409, 2.539, 12.527], [7.237, 9.408, 7.002], [4.0, 5.763, 15.295], [10.3, 1.79, 10.107], [9.965, 5.007, 10.898], [3.229, 7.18, 5.434], [1.272, 0.677, 5.174], [8.325, 6.996, 11.425], [9.515, 1.417, 14.945], [6.053, 8.421, 9.265], [1.218, 1.798, 19.919], [3.893, 5.138, 20.071], [1.786, 1.217, 16.544], [10.294, 5.168, 23.7], [2.237, 5.174, 23.739], [7.805, 3.425, 21.931], [2.574, 1.72, 18.333], [1.089, -0.082, 23.32], [9.741, 8.707, 19.971], [10.332, 3.417, 21.742], [2.238, 8.667, 23.739], [4.017, 6.774, 18.08], [5.039, 5.18, 23.681], [10.588, 0.116, 19.654], [3.67, 8.672, 22.205], [10.498, 3.442, 19.606], [7.761, 5.167, 18.261], [6.741, 6.852, 18.075], [5.04, 1.679, 23.683], [9.61, 7.196, 14.874], [10.331, 6.919, 21.743], [5.08, 6.924, 21.722], [4.348, 10.193, 17.746], [9.13, 1.716, 20.108], [8.922, 5.175, 22.227], [1.584, 7.304, 18.715], [8.922, 1.675, 22.227], [1.09, 6.92, 23.322], [7.807, 6.927, 21.932], [6.33, -0.072, 23.314], [5.039, 8.677, 23.679], [10.553, 2.042, 16.523], [1.091, 3.419, 23.322], [2.551, -0.08, 21.921], [5.079, 3.423, 21.726], [7.933, 5.519, 16.136], [6.81, 6.313, 13.578], [6.416, 5.109, 19.834], [6.332, 3.426, 23.314], [6.593, 3.405, 17.937], [5.685, 1.029, 15.053], [7.479, 5.177, 23.744], [1.417, 5.537, 16.591], [2.554, 3.423, 21.924], [10.294, 8.676, 23.699], [7.802, 1.836, 18.496], [3.937, 1.583, 19.954], [2.241, 1.669, 23.739], [1.756, 10.148, 18.727], [6.332, 6.927, 23.311], [3.772, 3.462, 18.053], [6.787, 0.219, 17.922], [2.939, 8.612, 18.085], [5.378, 6.933, 19.588], [1.198, 5.058, 19.728], [3.671, 1.672, 22.207], [7.482, 1.679, 23.749], [7.803, -0.071, 21.933], [2.574, 5.256, 18.199], [7.479, 8.678, 23.745], [3.67, 5.174, 22.207], [5.403, -0.111, 19.62], [2.551, 6.922, 21.92], [8.921, 8.678, 22.225], [9.11, 5.107, 20.045], [9.191, 3.369, 17.932], [10.114, 3.788, 15.139], [5.078, -0.075, 21.726], [10.299, 1.669, 23.695], [10.33, -0.084, 21.74], [10.5, 6.749, 19.664], [5.182, 3.469, 19.583], [7.78, 8.619, 13.322], [3.086, 5.432, 13.459], [3.211, 7.442, 13.638], [10.316, 8.352, 12.77], [9.671, 2.632, 12.584], [2.638, 3.487, 13.859], [9.648, 0.685, 17.875], [9.634, 0.005, 12.026], [10.056, 5.656, 16.009], [7.563, 9.113, 15.959], [7.539, 7.33, 15.107], [5.724, 7.908, 11.727], [3.938, 8.71, 19.984], [8.213, 8.717, 18.134], [6.451, 1.738, 19.952], [1.219, 3.245, 17.933], [5.75, 10.015, 16.187], [7.359, 0.56, 13.088], [6.474, 8.742, 19.846], [5.511, 3.518, 14.937]]}, "run_times": ["melt and quench of 2 cells with the learned potential PET-MAD, 64 runs (164 atoms): 2,154 to 6,388 s each on 4 vCPUs (AMD EPYC, Intel Xeon).", "r²SCAN relaxation, 127 runs (164 atoms): 113 to 1,072 s each on 16 vCPUs (AMD EPYC, Intel Xeon).", "HSE06 single point, 3 runs (164 atoms): 432 to 1,224 s each on 16 vCPUs (AMD EPYC, Intel Xeon)."]}